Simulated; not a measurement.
{"material": "amorphous Al₄₇Y₂₆Si₁₄B₁₃ oxynitride with 32% N", "nominal_atomic_percent": {"Al": 19.97, "B": 5.52, "N": 18.4, "O": 39.11, "Si": 5.95, "Y": 11.05}, "how_its_cells_were_made": "The learned potential PET-MAD-S 1.6 cooled 6 melts of about 100 atoms (starting temperature 4000 to 4200 K) at 110 to 120 K/ps, with its pressure corrected to DFT's, to 45% of their starting temperature, and then to 300 K in a few ps. VASP, in r²SCAN+rVV10 without spin, then relaxed each glass's atoms and volume at 0 K. Springs kept the hot anions from pairing. So fast a quench leaves more disorder than a real glass has, and the composition may really crystallise or unmix.", "caution": "Some of these results are doubtful; see the notes after them.", "cells": 6, "density": {"method": "The volume that VASP's r²SCAN+rVV10 gave after the learned potential's quench.", "known_error": "It was 4% from the measured density (root mean square) in 45 oxide glasses and dense films.", "g_per_cm3": 3.63}, "thermal_conductivity": {"method": "Calculated by the harmonic theory of Allen and Feldman, in r²SCAN+rVV10 without spin, by our plane-wave PAW DFT code. That relaxed each cell's atoms again at its volume, to 0.003 eV/Å, and found its force constants by perturbation theory, at 500 eV and Γ. They were interpolated to 4×4×4 wavevectors, with the long-ranged forces of the Born charges. A mode's diffusivity sums its couplings to the others by the heat flux, and we gave that sum's delta function a Gaussian's standard deviation of 1.4 to 1.5 meV, which is four spacings of the lower half of the modes. The modes have Bose–Einstein statistics, and the structure is frozen at every temperature. Anharmonicity, the long free paths of sound waves, any electrons' heat and a film's interfaces are left out.", "known_error": "It usually reads low, and it failed its check on films. For about 55 bulk oxide glasses at room temperature, it gave a median 0.8 of the measured value, and 0.65 to 1.1 for eight in ten. About a quarter of those were measured as diffusivities, which we multiplied by our own heat capacities. For 19 oxide and nitride films the median was 0.8 too, but that range was 0.5 to 1.6, and it predicted the changes between one laboratory's films no better than assuming none. In–Zn and In–Ga–Zn oxides read 0.45 to 0.75, and no oxide of Hf or Zr could be checked. Other temperatures are nearly unchecked, and the cold values can be much lower still, as Si₃N₄'s was at 100 K.", "numerical_tests": "In tests on three to fourteen oxide cells each, other k-points, a higher cutoff or HSE06 moved the value at 300 K by under 2%. Twice the atoms moved Al₂O₃'s by 2%, and SiO₂'s by −1 ± 8%. VASP's force constants, with our own sum, agreed within 3% in two cells.", "at_300_k_w_per_m_k": 0.949, "its_standard_error_over_the_cells": 0.02, "by_cell_at_300_k_w_per_m_k": {"1": 0.994, "2": 0.971, "3": 0.931, "4": 0.893, "5": 0.974, "6": 0.931}, "thermal_diffusivity_at_300_k_mm2_per_s": 0.425, "by_temperature_w_per_m_k": {"100 K": 0.429, "150 K": 0.627, "200 K": 0.771, "250 K": 0.874, "300 K": 0.949, "400 K": 1.05, "500 K": 1.1, "600 K": 1.14}}, "minimum_thermal_conductivity": {"method": "Cahill and Pohl's formula, for comparison, with the speeds of sound from Voigt's averages of VASP's r²SCAN+rVV10 elastic constants. For those a learned potential proposed how the ions follow a strain.", "known_error": "For about 75 oxides and nitrides, the value at 300 K was a median 1.0 times the measured one, and 0.7 to 1.6 for eight in ten. Such cells' Young's moduli average about a fifth under the measured ones, so the speeds are probably a tenth low.", "longitudinal_and_transverse_speeds_km_per_s": [6.68, 3.66], "at_300_k_w_per_m_k": 1.2, "at_high_temperature_w_per_m_k": 1.5}, "thermodynamics": {"method": "Our harmonic sums over the same r²SCAN+rVV10 modes of our DFT code, at constant volume.", "known_error": "They weren't checked against measurements. They leave out anharmonicity, expansion, the glass transition and the configurational entropy.", "heat_capacity_j_per_g_k": {"100 K": 0.208, "150 K": 0.339, "200 K": 0.451, "250 K": 0.542, "300 K": 0.615, "400 K": 0.718, "500 K": 0.782, "600 K": 0.824}, "vibrational_entropy_at_300_k_j_per_k_and_mole_of_atoms": 14.8, "zero_point_energy_mev_per_atom": 91.3}, "vibrations": {"method": "Our sums over the same harmonic r²SCAN+rVV10 modes and Allen–Feldman diffusivities of our DFT code, with the cells pooled. A participation ratio is 1 where all atoms share a mode's energy equally.", "known_error": "They weren't checked against measurements. In four cells of various glasses, VASP's wavenumbers agreed within about 5 cm⁻¹ (root mean square). So small a cell describes the lowest band poorly, and overstates a localised mode's participation ratio.", "columns": ["per cent of the modes", "their mean diffusivity in mm²/s", "per cent of the conductivity at 300 K", "their mean participation ratio at Γ", "per cent of the infrared intensity at Γ, by the Born charges of every cell"], "by_wavenumber_per_cm": {"0 to 100": [4.6, 0.819, 13.6, 0.18, 0.8], "100 to 200": [13.1, 0.56, 25.5, 0.31, 3.1], "200 to 300": [14.1, 0.478, 21.7, 0.45, 4.7], "300 to 400": [13.5, 0.414, 16.2, 0.43, 8.9], "400 to 500": [11.6, 0.35, 10.2, 0.39, 10.5], "500 to 600": [10.2, 0.267, 5.7, 0.34, 10.8], "600 to 700": [8.5, 0.215, 3.2, 0.27, 11.9], "700 to 800": [8.3, 0.185, 2.1, 0.21, 13.6], "800 to 900": [6.1, 0.171, 1.1, 0.14, 10.7], "900 to 1000": [4.4, 0.143, 0.5, 0.09, 8.0], "1000 to 1100": [2.0, 0.083, 0.1, 0.05, 3.6], "1100 to 1200": [1.2, 0.041, 0.0, 0.04, 2.6], "1200 to 1300": [1.0, 0.057, 0.0, 0.03, 4.5], "1300 to 1400": [0.9, 0.068, 0.0, 0.03, 3.3], "1400 to 1500": [0.1, 0.024, 0.0, 0.02, 0.5], "1700 to 1800": [0.1, 0.036, 0.0, 0.02, 0.7], "1800 to 1900": [0.3, 0.033, 0.0, 0.02, 1.9]}}, "dielectric_response": {"method": "Perturbation theory in r²SCAN+rVV10 by our DFT code, on a shifted 2×2×2 mesh, with the ions' part from the harmonic modes at Γ. One soft mode can dominate that part in a cell, so these are medians over every cell.", "known_error": "These weren't themselves checked against measurements. In 356 oxide cells both constants were a median 2% above those of a method in VASP, whose static constant erred by about 25% against measured oxides. That one was 1.6 to 1.8 times too high for five of nine films with much La or Zr, and only 0.4 to 0.6 of the four highest measured constants, those of Nb₂O₅, SrTa₂O₆, LaLuO₃ and a bismuth borate.", "electronic_dielectric_constant": 3.53, "static_dielectric_constant": 11.4, "mean_born_charges_e": {"Al": 2.73, "B": 1.93, "N": -2.33, "O": -2.07, "Si": 3.07, "Y": 3.64}}, "notes_on_the_results": {"caution": ["In these cells, as last relaxed in r²SCAN+rVV10 by our DFT code, boron has only two neighbours within 2 Å at 7 of 33 sites. The learned potential's fast quench often leaves such atoms, which a real glass needn't have. In r²SCAN+rVV10, cells with them typically have a harmonic mode at 1,800 to 2,100 cm⁻¹, which cells without them lack."]}, "run_times": ["r²SCAN+rVV10 relaxation, perturbation theory with a field and Allen–Feldman sums in our DFT code, 6 runs (99 to 101 atoms): 350 to 453 s each on 16 vCPUs (AMD EPYC)."]}